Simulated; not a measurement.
{"series": "The resistivity of foreign atoms on the Si site of Hf2Si", "what_changes": "the foreign element", "about": "These values are gathered from the members' own records, and the series may have further members that aren't given here. A pair of members is compared in the methods that have both. The methods disagree on it if two put it in opposite orders, each by more than any stated margin, and it's otherwise too close to tell if one is within that margin. Signs are counted likewise. A percentage is null where the mean size is within the margin. Agreement between methods doesn't show that they're right.", "quantities": [{"quantity": "the added resistivity in the dilute limit, in µΩ·cm per at.%, as a mean over directions", "methods_and_checks": ["The cold residual resistivity of a lone relaxed defect, by plane-wave PAW DFT, with no spin–orbit coupling. This method passed its lab check on elemental metals. The main method differed from the measured residual resistivities of 67 solutes and vacancies, in 12 elemental metals, by 30% on average, where our limit for passing is 35%. The 6 vacancies were off by a factor of 1.6 on average (5 too high), and the 12 solutes in cobalt by a factor of 1.6 on average (11 too low). The worst was a magnetic solute, too low by a factor of 4.9 in r²SCAN, but within a quarter in three other functionals. The main method differed from 6 less certain values, among them Ru's only two, by a factor of 2.3 on average. We found no measurement for Rh, Ir or a compound."], "members": [{"member": "C", "r²SCAN": 6.96, "PBEsol": 6.1, "RPBE": 6.9, "LAK": 7.07}, {"member": "N bound to a vacancy on the Si site", "r²SCAN": 14.4, "PBEsol": 12.1, "RPBE": 14.2, "LAK": 16.0}, {"member": "O bound to a vacancy on the Si site", "r²SCAN": 50.4, "PBEsol": 46.8, "RPBE": 48.5, "LAK": 52.5}, {"member": "Cl", "r²SCAN": 16.0, "PBEsol": 14.0, "RPBE": 15.8, "LAK": 18.5}], "agreement": {"margin": 0.1, "all methods": {"on_each_member's_sign": {"agree": 4, "disagree": 0}, "on_each_pair's_order": {"agree": 6, "disagree": 0}}, "PBEsol against r²SCAN": {"on_each_member's_sign": {"agree": 4, "disagree": 0}, "on_each_pair's_order": {"agree": 6, "disagree": 0}, "mean_difference": -2.19, "mean_absolute_difference_as_percent_of_the_mean_size": 10.0, "mean_absolute_difference_in_changes_between_members_as_percent_of_their_mean_size": 6.5}, "RPBE against r²SCAN": {"on_each_member's_sign": {"agree": 4, "disagree": 0}, "on_each_pair's_order": {"agree": 6, "disagree": 0}, "mean_difference": -0.59, "mean_absolute_difference_as_percent_of_the_mean_size": 2.7, "mean_absolute_difference_in_changes_between_members_as_percent_of_their_mean_size": 4.2}, "LAK against r²SCAN": {"on_each_member's_sign": {"agree": 4, "disagree": 0}, "on_each_pair's_order": {"agree": 6, "disagree": 0}, "mean_difference": 1.58, "mean_absolute_difference_as_percent_of_the_mean_size": 7.2, "mean_absolute_difference_in_changes_between_members_as_percent_of_their_mean_size": 5.8}}}]}